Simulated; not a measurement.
{"formula": "K4Si(P2S6)2", "space_group": "C2/c", "property": "electric field gradients and quadrupole couplings", "method": {"name": "r²SCAN+rVV10", "program": "dft", "known_error": "In our tests on 74 crystals, 83 quadrupole couplings of various elements lay typically 10% from the measured ones, and within 25% four times in five, though small ones can be far off."}, "notes": ["The gradients are for atoms at rest. Vzz is the tensor's principal value of largest size. A coupling is the size of eQVzz/h, for the isotope's tabulated quadrupole moment Q (Stone, IAEA, INDC(NDS)-0833, 2021). A site's number counts its element's sites in the structure's order.", "The remaining notes are on the crystal's structure and ground state.", "The gap in r²SCAN+rVV10 is typically 20 to 30% too narrow, by our tests."], "values": {"sites": {"K1": {"Vzz_1e21_V_per_m2": 0.69, "asymmetry": 0.48, "Vzz_axis": "at 64° to its shortest bond (to S)", "isotope": "39K", "quadrupole_coupling_size_MHz": 1.01, "highest_NQR_line_MHz": 0.524}, "K2": {"Vzz_1e21_V_per_m2": 0.56, "asymmetry": 0.74, "Vzz_axis": "at 78° to its shortest bond (to S)", "isotope": "39K", "quadrupole_coupling_size_MHz": 0.823, "highest_NQR_line_MHz": 0.448}, "Si": {"Vzz_1e21_V_per_m2": -1.36, "asymmetry": 0.53}, "P1": {"Vzz_1e21_V_per_m2": 5.67, "asymmetry": 0.41}, "P2": {"Vzz_1e21_V_per_m2": 6.76, "asymmetry": 0.27}, "S1": {"Vzz_1e21_V_per_m2": 18.6, "asymmetry": 0.2, "isotope": "33S", "quadrupole_coupling_size_MHz": 31.3, "highest_NQR_line_MHz": 15.7}, "S2": {"Vzz_1e21_V_per_m2": -16.1, "asymmetry": 0.57, "isotope": "33S", "quadrupole_coupling_size_MHz": 27.0, "highest_NQR_line_MHz": 14.2}, "S3": {"Vzz_1e21_V_per_m2": 18.3, "asymmetry": 0.21, "isotope": "33S", "quadrupole_coupling_size_MHz": 30.7, "highest_NQR_line_MHz": 15.5}, "S4": {"Vzz_1e21_V_per_m2": -15.2, "asymmetry": 0.67, "isotope": "33S", "quadrupole_coupling_size_MHz": 25.4, "highest_NQR_line_MHz": 13.6}, "S5": {"Vzz_1e21_V_per_m2": 18.7, "asymmetry": 0.21, "isotope": "33S", "quadrupole_coupling_size_MHz": 31.3, "highest_NQR_line_MHz": 15.8}, "S6": {"Vzz_1e21_V_per_m2": 18.6, "asymmetry": 0.23, "isotope": "33S", "quadrupole_coupling_size_MHz": 31.2, "highest_NQR_line_MHz": 15.7}}}, "structure": {"cell": {"a": 12.058, "b": 7.725, "c": 23.113, "beta": 100.18}, "sites": [["K", "8f", 0.1004, 0.0853, 0.1866], ["K", "8f", 0.1842, 0.4782, 0.5446], ["Si", "4e", 0, 0.537, 0.25], ["P", "8f", 0.0958, 0.2838, 0.874], ["P", "8f", 0.148, 0.437, 0.3837], ["S", "8f", 0.0405, 0.2985, 0.4194], ["S", "8f", 0.0655, 0.3289, 0.6827], ["S", "8f", 0.0752, 0.2051, 0.9519], ["S", "8f", 0.1392, 0.379, 0.2901], ["S", "8f", 0.1919, 0.1457, 0.8296], ["S", "8f", 0.1923, 0.07, 0.5783]], "relaxed_in": "r²SCAN+rVV10", "starting_structure": "a guess, made by putting other elements into another crystal's structure, and relaxing or resizing it with learned potentials"}, "ground_state": {"method": "r²SCAN+rVV10", "program": "dft", "energy_above_hull_meV_per_atom": 0, "magnetic_order": "none"}, "run_times": {"this_property": ["r²SCAN+rVV10 single point with electric field gradients (42 atoms, 36 k-points): 45 s on 16 vCPUs (Intel Xeon)."]}}